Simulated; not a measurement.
{"formula": "K2OsO2Cl4", "space_group": "I4/mmm", "property": "band gap", "method": {"name": "HSE06, without phonons or spin–orbit coupling, but for the values that name the coupling", "program": "dft"}, "notes": ["If this gap lies between the filled and the empty d levels of Os, excitations within that shell can absorb light far below it.", "The change that spin–orbit coupling makes to the gap is from HSE06 made self-consistent with it.", "Coordinates of k are in the reciprocal axes of the conventional cell."], "structure": {"cell": {"a": 7.043, "c": 8.599}, "sites": [["K", "4d", 0, 0.5, 0.25], ["Os", "2a", 0, 0, 0], ["O", "4e", 0, 0, 0.2016], ["Cl", "8h", 0.2411, 0.2411, 0]], "relaxed_in": "r²SCAN", "starting_structure": "a measured one from the Crystallography Open Database"}, "values": {"band_gap_eV": 3.34, "gap_type": "direct", "valence_top_at": "zone-boundary point k = (0.5, 0.5, 0)", "conduction_bottom_at": "zone-boundary point k = (0.5, 0.5, 0)", "least_direct_gap_eV": 3.34, "band_gap_with_spin_orbit_eV": 3.24, "gap_type_with_spin_orbit": "indirect", "least_direct_gap_with_spin_orbit_eV": 3.29}, "ground_state": {"method": "r²SCAN", "program": "dft", "energy_above_hull_meV_per_atom": 14, "band_gap_eV": 2.07, "band_gap_with_spin_orbit_eV": 1.97, "magnetic_order": "none"}, "notes_on_the_results": {"on_the_method": {"known_error": "In our tests on 13 compounds of Ru, Rh or Os without moments, to which it gave under 2.3 eV, HSE06's gap was always wider than the measured one, by 0.35 eV on average."}}, "run_times": {"this_property": ["HSE06 single point with band energies (9 atoms, 75 k-points, bands at 4 k-points): 20 s on 16 vCPUs (AMD EPYC).", "HSE06 single point (9 atoms, 16 k-points): 11 s on 16 vCPUs (AMD EPYC).", "HSE06+SOC single point (9 atoms, 16 k-points): 25 s on 16 vCPUs (AMD EPYC).", "Together these used 15 vCPU-minutes."]}}